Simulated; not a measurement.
{"formula": "KNaTeCl6", "space_group": "P312", "property": "refractive index and optical absorption", "method": {"name": "r²SCAN with spin–orbit coupling, by independent particles, with the shift that would give HSE06's gap without the coupling, and without excitons, local fields or phonons", "program": "dft", "known_error": "In our tests it missed 15 measured gaps of compounds of Tl, Pb or Bi by 0.4 eV on average, mostly too low, and eight refractive indices were 4% too high."}, "notes": ["Each transition is smeared by 0.1 eV, which limits how well an onset is placed.", "The onsets share the error of HSE06's gap. In our tests on 150 semiconductors to which it gave 1 to 4 eV, HSE06 missed the measured gap by 0.3 eV on average, and was up to about 1 eV too narrow in ionic ones.", "The remaining notes are on the crystal's structure and ground state.", "The gap of a halide in r²SCAN+rVV10 is typically 25 to 35% too narrow, by our tests.", "With spin–orbit coupling a gap in r²SCAN+rVV10 is usually too narrow, so it needn't be nearer the real one than the gap without."], "structure": {"cell": {"a": 6.933, "c": 6.478}, "sites": [["K", "1a", 0, 0, 0], ["Na", "1d", "1/3", "2/3", 0.5], ["Te", "1f", "2/3", "1/3", 0.5], ["Cl", "6l", 0.3772, 0.0222, 0.7282]], "relaxed_in": "r²SCAN+rVV10", "starting_structure": "a calculated one from the Alexandria database"}, "values": {"refractive_index_at_long_wavelengths": 1.91, "electronic_permittivity": 3.65, "refractive_index_at_589_nm": 2.01, "refractive_index_at_589_nm_by_polarisation": {"across c": 2.02, "along c": 2.0}, "birefringence_at_long_wavelengths": 0.009, "birefringence_at_589_nm": 0.012, "abbe_number": 11, "onset_of_direct_absorption_at_1_per_μm_eV": 3.51, "onset_above_band_gap_eV": 0.05, "onset_of_direct_absorption_at_10_per_μm_eV": 3.55, "direct_absorption_at_589_nm_per_μm": 0, "efficiency_of_an_ideal_solar_cell_0.5_μm_thick_by_direct_absorption_percent": 1.2}, "ground_state": {"method": "r²SCAN+rVV10", "program": "dft", "energy_above_hull_meV_per_atom": 28, "magnetic_order": "none"}, "notes_on_the_results": {"notes": ["Every transition is moved up by 0.53 eV, which without the coupling would make the least direct gap 3.87 eV, as in HSE06. The coupling narrows r²SCAN's least direct gap by 0.37 eV, to 2.97 eV, which the shift makes 3.51 eV. It narrows r²SCAN's band gap by 0.37 eV, and the same change turns the 3.82 eV in HSE06 into 3.46 eV.", "Up to 11 eV, the mean ε₂, smoothed by 0.1 eV, has peaks of 4.1 at 3.7 eV, 6.3 at 4.4 eV, 5.6 at 5.7 eV and 7.2 at 6.4 eV.", "Without the coupling, by the same functional and shift, absorption would reach 1 per μm at 3.87 eV, which is 0.05 eV above its band gap of 3.82 eV; the index at 589 nm would be 2.00; the Abbe number would be 12.1; a film's efficiency would be 0.1%."]}, "run_times": {"this_property": ["r²SCAN single point, 2 runs (9 atoms): 11 s (4×4×4 k-mesh) and 20 s (150 k-points) on 4 vCPUs (Intel Xeon).", "r²SCAN single point with band energies, 2 runs (9 atoms, 4×4×4 k-mesh): 15 s (bands at 16 k-points) and 23 s (bands at 49 k-points) on 4 vCPUs (Intel Xeon).", "HSE06 single point with band energies (9 atoms, 3×3×3 k-mesh, bands at 6 k-points): 22 s on 16 vCPUs (Intel Xeon).", "r²SCAN+SOC single point with band energies (9 atoms, 4×4×4 k-mesh, with a search for the band edges over many further k-points): 15 s on 16 vCPUs (Intel Xeon).", "r²SCAN+SOC single point with independent-particle optics (9 atoms, 80 k-points, 5,120-point k-mesh for the optics, 172 bands): 8.4 min on 16 vCPUs (Intel Xeon).", "r²SCAN single point with independent-particle optics (9 atoms, 80 k-points, 5,120-point k-mesh for the optics, 86 bands): 92 s on 16 vCPUs (Intel Xeon).", "r²SCAN single point with independent-particle optics (9 atoms, 80 k-points, 86 bands, k·p interpolation between the k-points): 44 s on 4 vCPUs (Intel Xeon).", "Together these used 2.9 vCPU-hours."]}}